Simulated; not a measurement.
{"formula": "Fe2AlO2(BO3)", "space_group": "Pbam", "property": "electric field gradients and quadrupole couplings", "method": {"name": "r²SCAN+U (U = 2.5 eV on Fe)", "program": "dft", "known_error": "In our tests on 74 crystals, none a known magnet or with a U, 83 quadrupole couplings lay typically 10% from the measured ones, but small ones can be far off, and in four salts with nearly degenerate d orbitals Fe's Mössbauer splittings were mostly 1.6 to 3 times too large."}, "notes": ["The gradients are for atoms at rest. Vzz is the tensor's principal value of largest size. A coupling is the size of eQVzz/h, for the isotope's tabulated quadrupole moment Q (Stone, IAEA, INDC(NDS)-0833, 2021). A site's number counts its element's sites in the structure's order.", "The gradients are those of the magnetic state, whose order, uneven filling of the orbitals or slight distortion can give a site a gradient or an asymmetry that the structure's symmetry forbids. Where it makes a site's atoms differ, the largest is given. An NQR line leaves out the hyperfine field of that order, which would split it.", "The remaining notes are on the crystal's structure and ground state.", "In our tests on oxides, the gap in r²SCAN with a U missed measured ones by 0.5 eV on average, and was about as often too wide as too narrow.", "r²SCAN+U can choose the wrong magnetic order, or give one to a crystal that really has none."], "caution": "Some of these results are doubtful; see the notes after them.", "structure": {"cell": {"a": 9.604, "b": 12.112, "c": 2.927}, "sites": [["Fe", "2a", 0, 0, 0], ["Fe", "2d", 0, 0.5, 0.5], ["Fe", "4g", 0.0094, 0.2714, 0], ["Al", "4h", 0.2411, 0.8851, 0.5], ["B", "4h", 0.2427, 0.1362, 0.5], ["O", "4g", 0.1146, 0.8591, 0], ["O", "4g", 0.1332, 0.4138, 0], ["O", "4h", 0.115, 0.6376, 0.5], ["O", "4h", 0.1684, 0.0383, 0.5], ["O", "4h", 0.1748, 0.2364, 0.5]], "relaxed_in": "r²SCAN+U (U = 2.5 eV on Fe)", "starting_structure": "a calculated one from the Materials Project"}, "values": {"sites": {"Fe1": {"Vzz_1e21_V_per_m2": 11.7, "asymmetry": 0.03}, "Fe2": {"Vzz_1e21_V_per_m2": 13.1, "asymmetry": 0.12}, "Fe3": {"Vzz_1e21_V_per_m2": 12.7, "asymmetry": 0.07}, "Al": {"Vzz_1e21_V_per_m2": -1.38, "asymmetry": 0.84, "Vzz_axis": "along c", "isotope": "27Al", "quadrupole_coupling_size_MHz": 4.89, "highest_NQR_line_MHz": 1.33}, "B": {"Vzz_1e21_V_per_m2": 2.6, "asymmetry": 0.01, "isotope": "11B", "quadrupole_coupling_size_MHz": 2.55, "highest_NQR_line_MHz": 1.27}, "O1": {"Vzz_1e21_V_per_m2": -1.21, "asymmetry": 0.87, "isotope": "17O", "quadrupole_coupling_size_MHz": 0.748, "highest_NQR_line_MHz": 0.202}, "O2": {"Vzz_1e21_V_per_m2": 3.22, "asymmetry": 0.85, "isotope": "17O", "quadrupole_coupling_size_MHz": 2.0, "highest_NQR_line_MHz": 0.541}, "O3": {"Vzz_1e21_V_per_m2": 5.9, "asymmetry": 0.48, "isotope": "17O", "quadrupole_coupling_size_MHz": 3.65, "highest_NQR_line_MHz": 1.05}, "O4": {"Vzz_1e21_V_per_m2": 6.2, "asymmetry": 0.07, "isotope": "17O", "quadrupole_coupling_size_MHz": 3.84, "highest_NQR_line_MHz": 1.15}, "O5": {"Vzz_1e21_V_per_m2": 5.42, "asymmetry": 0.08, "isotope": "17O", "quadrupole_coupling_size_MHz": 3.35, "highest_NQR_line_MHz": 1.0}}}, "ground_state": {"method": "r²SCAN+U", "program": "dft", "energy_above_hull_meV_per_atom": 1, "magnetic_order": "ferrimagnetic", "kind_of_order_is_decided_in_this_method": false}, "notes_on_the_results": {"notes": ["By Löwdin's projections, Al's p orbital along the axis of Vzz holds 0.43 electrons, and the two across it 0.44 each on average. These counts move charge from anions to cations, so they compare only between sites with like neighbours, and to about 0.03 electron. In our tests an imbalance of under 0.2 electron followed the gradient poorly.", "Where the asymmetry is near 1, Vzz's sign and axis say little.", "The remaining notes are on the crystal's structure and ground state.", "The lowest calculated mixture of competing phases rests on the fitted energy of Fe, with which that metal's compounds are usually off by 0.1 eV for each of its atoms, and seldom by over 0.3. Alloys and other metal-rich compounds of Fe are left out in r²SCAN+U, and one of them might lower the mixture.", "The magnetic order is undecided, since the lowest states are too close to rank with confidence.", "In rougher runs, whose k-points may differ, another magnetic order lies only 2.2 meV per Fe above the one that is given, and has a gap in r²SCAN+U that is about 0.6 eV wider.", "The electrons with a U may settle in several states, and this is the lowest that a search found in this cell."]}, "run_times": {"this_property": ["r²SCAN+U single point with electric field gradients (36 atoms, 120 k-points, spin-polarised): 59 s on 16 vCPUs (AMD EPYC).", "r²SCAN+U single point (36 atoms, 120 k-points, spin-polarised): 65 s on 16 vCPUs (AMD EPYC).", "Together these used 33 vCPU-minutes."]}}